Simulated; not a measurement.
{"formula": "MgFe2O4", "space_group": "Fd-3m", "property": "a calculation that gave no result", "of": {"calculation": "magnetocrystalline anisotropy", "settings": {"functional": "r2SCAN", "self-consistent": false}}, "method": {"name": "magnetocrystalline anisotropy, for the crystal as relaxed in r²SCAN+U (U = 2.5 eV on Fe)", "program": "dft"}, "notes": ["The remaining notes are on the crystal's structure and ground state.", "A real form can lie above another if it is made at high pressure or temperature. DFT can also misrank two forms, as r²SCAN puts rutile above anatase, and hcp Co above bcc.", "In our tests on oxides, the gap in r²SCAN with a U missed measured ones by 0.5 eV on average, and was about as often too wide as too narrow.", "r²SCAN+U can choose the wrong magnetic order, or give one to a crystal that really has none."], "structure": {"origin_choice": 2, "cell": {"a": 8.468}, "sites": [["Mg", "8a", 0.125, 0.125, 0.125], ["Fe", "16d", 0.5, 0.5, 0.5], ["O", "32e", 0.26, 0.26, 0.26]], "relaxed_in": "r²SCAN+U (U = 2.5 eV on Fe)", "starting_structure": "a calculated one from the Materials Project"}, "ground_state": {"method": "r²SCAN+U", "program": "dft", "energy_above_hull_meV_per_atom": 44, "magnetic_order": "antiferromagnetic"}, "notes_on_the_results": {"notes": ["The anisotropy is not settled, since the spins' response to spin–orbit coupling comes out unstable. An unstable response may be the method's fault, or the calculated collinear order may be no minimum.", "The remaining notes are on the crystal's structure and ground state.", "The crystal lies 44 meV per atom above another structure of this formula, one from the Materials Project in space group P4_122."]}, "run_times": {"this_calculation": ["r²SCAN single point with force-theorem magnetic anisotropy, stopped by an error, 3 runs (28 atoms, 32 k-points, spin-polarised): 49 to 80 s each on 16 vCPUs (AMD EPYC), summing to 3.0 min."]}}